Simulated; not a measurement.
{"material": "amorphous Y₂O₃ on monolayer MoS₂", "family": "amorphous insulators on monolayer channels", "design": {"channel": "MoS2", "host": "Y", "guest": null, "share": 0.3, "nitrogen": 0}, "what": "band alignment of amorphous Y₂O₃ and monolayer MoS₂, as the mean of 7 stacks", "method": "A stack is periodic, with one perfect trigonal prismatic sheet of 12 formula units between the two faces of a film of the insulator. The film was melted and quenched alone by the learned potential PET-MAD, with every mass set to 25 u, and four hydrogens on each face, which extra anions balance (two H₂O in an oxide). Restraints kept it within 21 Å, the anions apart, and each hydrogen on an anion near its face. That potential, with D3's dispersion, laid the sheet on the film and set the stack's height. Then r²SCAN+rVV10 relaxed its atoms for up to about eight steps at Γ, and r²SCAN at one other k-point lined up the sheet and the film's middle by the potentials at their atoms. The insulator's edges are medians over 3 cells of the glass alone, which PET-MAD quenched and r²SCAN relaxed. They are from PBE0 with 1/ε∞ of exact exchange, in one snapshot of PET-MAD's zero-point and 300 K vibrations. The sheet is cut from the 2H crystal, as r²SCAN+rVV10 relaxes that. Its edges are the free sheet's in HSE06, each moved as spin–orbit coupling moves r²SCAN's. The code is our DFT code, but for the crystal, the spin–orbit shifts and the glass's ε∞, which are VASP's. VASP is version 6.6.1, in our patched build r9 for the channel, and its unpatched build for the permittivity. Stacks and cells of the glass are tested by their structures, with limits of our own, and those that fail are left out of the means. A stack fails if its film flew apart in the melt, if its film is polarised, if it holds a molecule of N₂, or if it partly crystallised. A cell of the glass fails for either of the last two reasons, and also counts as partly crystallised if neighbouring cations' bond-order vectors q₆ overlap by over 0.5 on average. One with a bond between two anions is also run in r²SCAN on 2×2×2 k-points, and fails unless it has a gap of at least 0.5 eV there. Any that fail several tests are counted under only one. The method's own check against measurements was made without these tests. A film counts as polarised if its ions' formal charges, such as −2 for O, add up to a dipole of over 15 e Å, or if its potential varies by over 1 eV with depth. That potential is r²SCAN's at the atoms, less the bulk glass's, averaged over each of six layers 3 Å deep, and without the part that the two surfaces share in the median of this design's films. The optical permittivity is from r²SCAN in VASP.", "check_against_measurements": {"summary": "This method failed its check, against 20 barriers for holes by photoemission on MoS₂ and WS₂ of one or more layers. A change of insulator was 1.31 eV off (root mean square), where 0.5 was allowed and predicting no change gives 1.28. The values were 1.0 eV off, and the worst, one each of TiO₂ and ZnO, 2.5 eV. Three changes of channel on silica were 0.95 eV off, against 0.57. Six conduction edges by internal photoemission were from 0.4 eV too low to 1.4 eV too high. These figures are from before hydrogen was tethered to the anions in the melt. The channel's gap, which the barrier for electrons subtracts, is unchecked, as are the density, the permittivity and the bonds.", "properties": {}}, "caveats": ["A stack has a gap if r²SCAN gives it over 0.3 eV at its one k-point. The others are averaged in, and the mean is unsound if they are the majority.", "By our own rule, a cell is partly crystallised if its cations' strongest Bragg peak is over half a perfect crystal's. Glassy ones have 0.15 to 0.4 of it, and some lie between.", "The hybrid's gaps of these glasses can miss those of real films by about 2 eV either way. Silica's is 9.9 eV against a measured 8.9 (Afanas'ev and Stesmans, 2000).", "The quick quench leaves defects in some films, such as molecules of water, or silicon with under four anions."], "caution": "Some of these results are doubtful; see the notes after them.", "percent_of_stacks_with_a_gap": null, "channel_gap_ev": 2.088, "values": {"electron_barrier_ev": null, "hole_barrier_ev": null, "insulator_gap_ev": 5.552, "density_g_cm3": 4.978, "optical_permittivity": 3.784}, "standard_errors_of_sampling": {"electron_barrier_ev": null, "hole_barrier_ev": null, "insulator_gap_ev": 0.144, "density_g_cm3": 0.019, "optical_permittivity": 0.021}, "standard_deviation_between_stacks_ev": null, "with_the_glass_edges_from": {"r2scan": {"electron_barrier_ev": null, "hole_barrier_ev": null}, "hse06": {"electron_barrier_ev": null, "hole_barrier_ev": null}, "dielectric_dependent_pbe0_at_rest": {"electron_barrier_ev": null, "hole_barrier_ev": null}}, "tests_of_the_structures": {"stacks": {"calculated": 16, "passed": 7, "partly_crystallised": 9}, "cells_of_the_glass": {"calculated": 6, "passed": 3, "partly_crystallised": 3}}, "estimate_for_four_sheets": {"how": "No such stack was calculated. Four free sheets' edges are placed by the potentials at their outermost sheet's atoms, in the monolayer's line-up. They are from a 6×6 k-mesh, which can widen the gap by about 0.1 eV.", "electron_barrier_ev": null, "hole_barrier_ev": null, "channel_gap_ev": 1.541}, "definitions": "The barrier for holes is the channel's valence edge less the insulator's, and that for electrons is the insulator's conduction edge less the channel's. By our own rule, the glass's valence edge passes over one filled level for every 20 anions, which in oxides usually puts it 0.2 to 0.7 eV under the highest, and with nitrogen can put it further. Its conduction edge passes over up to as many empty levels that are spread over fewer than ten atoms.", "notes_on_the_results": {"caveats": ["The barriers rest on the dipoles of the film's faces, which the potential and the assumed amount of hydrogen set, and the standard errors leave that out. The potential feels no long-range field, and nothing keeps a film unpolarised. So a stack's barriers are for the film's middle, between faces whose own can differ by up to 1 eV in the stacks that count. An insulator that is grown on a sheet may meet it quite differently, and its screening of the sheet's gap isn't included."], "why_null": "Values of percent_of_stacks_with_a_gap, electron_barrier_ev, hole_barrier_ev and standard_deviation_between_stacks_ev that aren't known to be sound are left out."}, "run_times": ["r²SCAN and HSE06 on the channel in our DFT code, 2 runs (3 to 12 atoms): 8 to 30 s each on 16 vCPUs (AMD EPYC, Intel Xeon).", "melt, quench and vibrations of the glass with PET-MAD, 6 runs (100 atoms): 794 to 1,457 s each on 4 vCPUs (AMD EPYC, Intel Xeon).", "r²SCAN relaxation of the glass in our DFT code, 6 runs (100 atoms): 71 to 793 s each on 16 vCPUs (AMD EPYC, Intel Xeon).", "levels of the glass in our DFT code, once with HSE06 and twice with dielectric-dependent PBE0, 6 runs (100 atoms): 268 to 374 s each on 16 vCPUs (AMD EPYC, Intel Xeon).", "melt and quench of the film with PET-MAD, 16 runs (122 atoms): 1,244 to 1,571 s each on 4 vCPUs (AMD EPYC).", "relaxation of the sheet on the film with PET-MAD and D3, 16 runs (158 atoms): 456 to 550 s each on 4 vCPUs (AMD EPYC).", "r²SCAN+rVV10 relaxation of the stack in our DFT code, 16 runs (158 atoms): 63 to 151 s each on 16 vCPUs (AMD EPYC)."]}